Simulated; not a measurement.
{"formula": "CaAgF5", "space_group": "P-1", "property": "dielectric response", "method": {"name": "r²SCAN finite displacements for the vibrations and the Born charges, by forces and Berry phases, and HSE06 perturbation theory for the electronic permittivity, at 0 K, in its magnetic order", "program": "dft", "known_error": "In our tests of this method on magnetic insulators in which HSE06 gave a value, most of them with a U, the electronic permittivity was typically 5% from the measured one (12 crystals, whose mean errors reached 10%), and the static one typically 7% (15, many measured at room temperature, whose mean errors reached 21%), but no tested crystal had a moment on a 4d or 5d metal."}, "notes": ["Perturbation theory here doesn't take r²SCAN with spin, so the electronic permittivity is HSE06's, on the same structure.", "The indices and the reflectance, at normal incidence, hold well below the gap and above the vibrations, and the polarisability is by Clausius and Mossotti's relation. A single permittivity is a mean over directions, and the single index and the reflectance follow from the mean electronic permittivity. The principal indices are listed lowest first, and the birefringence is their spread.", "Tensors have x along a and y in the plane of a and b, and a Born tensor is that of the atom at its site's listed position, with a row for each direction of the field. An element's sites are numbered in the structure's order.", "The listed frequencies are harmonic, at Γ and transverse, with each degenerate set given once, and a negative one is imaginary. Stability away from Γ wasn't calculated.", "The remaining notes are on the crystal's structure and ground state.", "r²SCAN can choose the wrong magnetic order, or give one to a crystal that really has none."], "caution": "Some of these results are doubtful; see the notes after them.", "values": {"static_permittivity": 6.32, "electronic_permittivity": 2.63, "ionic_permittivity": 3.69, "refractive_index": 1.62, "principal_refractive_indices": [1.545, 1.639, 1.679], "birefringence": 0.134, "reflectance_below_the_gap": 0.056, "electronic_polarisability_Å3_per_formula_unit": 9.54, "static_permittivity_tensor": [[6.1, 0.47, -0.84], [0.47, 6.14, 0.26], [-0.84, 0.26, 6.72]], "electronic_permittivity_tensor": [[2.74, 0.09, 0.02], [0.09, 2.68, -0.15], [0.02, -0.15, 2.47]], "born_charges_e": [{"site": "Ag1", "mean": 2.61, "tensor": [[2.89, 0.3, 0], [0.05, 2.56, -0.24], [-0.24, -0.51, 2.37]]}, {"site": "Ag2", "mean": 2.46, "tensor": [[2.61, -0.05, 0.12], [0.04, 2.51, -0.17], [0.21, -0.16, 2.26]]}, {"site": "Ca", "mean": 2.78, "tensor": [[3.1, 0.13, 0.18], [-0.04, 2.85, -0.2], [0.1, -0.44, 2.38]]}, {"site": "F1", "mean": -1.04, "tensor": [[-0.95, -0.32, 0.5], [-0.13, -0.76, -0.13], [0.67, 0.16, -1.4]]}, {"site": "F2", "mean": -0.96, "tensor": [[-1.23, 0.66, -0.5], [0.61, -0.83, 0.33], [-0.56, 0.39, -0.84]]}, {"site": "F3", "mean": -1.15, "tensor": [[-1.68, 0.62, -0.59], [0.71, -0.96, 0.39], [-0.58, 0.35, -0.8]]}, {"site": "F4", "mean": -1.12, "tensor": [[-0.93, -0.61, -0.03], [-0.57, -1.68, -0.3], [0.02, -0.19, -0.76]]}, {"site": "F5", "mean": -1.04, "tensor": [[-1.05, -0.6, 0.38], [-0.62, -1.17, 0.11], [0.37, 0.07, -0.9]]}], "infrared_active_frequencies_cm-1": [66, 104, 111, 126, 136, 156, 171, 188, 197, 206, 218, 237, 249, 272, 281, 319, 422, 471, 502, 515, 598], "permittivity_that_each_adds": [0.28, 0.07, 0.61, 0.07, 0.27, 0.12, 0.0, 0.09, 0.2, 0.18, 0.11, 0.01, 0.34, 0.2, 0.09, 0.29, 0.19, 0.14, 0.18, 0.18, 0.07], "other_optical_frequencies_cm-1": [-19, 26, 51, 89, 131, 156, 162, 178, 205, 221, 222, 241, 316, 396, 428, 449, 519, 540], "highest_polar_longitudinal_frequency_cm-1": 649}, "structure": {"cell": {"a": 5.639, "b": 5.812, "c": 7.967, "alpha": 107.95, "beta": 95.84, "gamma": 110.07}, "sites": [["Ag", "1a", 0, 0, 0], ["Ag", "1g", 0, 0.5, 0.5], ["Ca", "2i", 0.4634, 0.228, 0.7636], ["F", "2i", 0.1171, 0.8868, 0.7627], ["F", "2i", 0.2172, 0.3749, 0.6156], ["F", "2i", 0.2545, 0.8933, 0.1275], ["F", "2i", 0.3062, 0.3511, 0.038], ["F", "2i", 0.3083, 0.761, 0.4704]], "relaxed_in": "r²SCAN", "starting_structure": "a calculated one from the Materials Project"}, "ground_state": {"method": "r²SCAN", "program": "dft", "energy_above_hull_meV_per_atom": 77, "magnetic_order": "antiferromagnetic", "kind_of_order_is_decided_in_this_method": false}, "notes_on_the_results": {"notes": ["Of the 3.69 that the ions add to the mean permittivity, 0.61 comes from the vibration at 111 cm⁻¹ (kinetic energy 63% F and 29% Ca) and 0.34 from that at 249 cm⁻¹ (67% F and 26% Ag).", "The lowest optical vibration's kinetic energy is 100% F, and the highest one's 77% F and 23% Ag.", "The lowest frequency is too near zero to tell whether the crystal would distort, since for such a vibration a real one under 29 cm⁻¹ can't be told from an imaginary one.", "By site, the lowest vibration's kinetic energy is 40% F3, 29% F1, 16% F2 and 10% F4.", "Where the gap without exact exchange is narrow or closed, as it is here, HSE06's electronic permittivity can be far off.", "The structure's symmetry forbids piezoelectricity.", "For comparison, the crystal was relaxed again and calculated wholly in PBEsol, with a U of 5 eV on Ag. Its volume there is 6.1% smaller. Its gap on the k-mesh is then 0.71 eV. That gives a mean electronic permittivity of 3.39 and a static one of 7.26, with the lowest vibration at 33 cm⁻¹. That relaxation, and any run in PBEsol with phonons or Berry phases, count in this record's times, but not in its values.", "The remaining notes are on the crystal's structure and ground state.", "Started from a learned potential's guess instead, DFT relaxes the crystal into another form, with space group P-1 and 13.68 Å³ per atom, which is 22 meV per atom lower, and which the energy above the hull doesn't count.", "Another structure of this formula, one from the Materials Project in space group P-1 too but 13% smaller in volume, lies 13 meV per atom below the crystal.", "Without a U, the gap in r²SCAN of a compound with moments on an open d shell can be several times too narrow."]}, "run_times": {"this_property": ["r²SCAN finite-difference Γ-point phonons with their ground state (28 atoms, 96 k-points, spin-polarised): 37 min on 16 vCPUs (AMD EPYC).", "r²SCAN single point with Berry-phase polarisation, 43 runs (28 atoms, 140 k-points, spin-polarised): 56 s to 4.0 min each on 16 vCPUs, summing to 1.7 h.", "HSE06 single point (28 atoms, 24 k-points, spin-polarised): 2.0 min on 16 vCPUs (Intel Xeon).", "HSE06 DFPT permittivity and Born charges with their ground state (28 atoms, 24 k-points, spin-polarised): 98 min on 32 vCPUs (Intel Xeon).", "PBEsol+U single point, 3 runs (28 atoms, spin-polarised): from 11 s (24 k-points) to 30 s (96 k-points) on 16 vCPUs (AMD EPYC), summing to 54 s.", "PBEsol+U search for the lowest filling of the orbitals (28 atoms, 8 k-points, spin-polarised, light settings): 21 s on 4 vCPUs (AMD EPYC).", "PBEsol+U relaxation, 2 runs (28 atoms, 60 k-points, spin-polarised): 18 s (2 steps) and 1.9 min (22 steps) on 16 vCPUs (AMD EPYC).", "PBEsol+U single point with band energies, 3 runs (28 atoms, 96 k-points, spin-polarised): from 21 s (bands at 15 k-points) to 89 s (bands at 200 k-points) on 16 vCPUs (AMD EPYC), summing to 2.6 min.", "PBEsol+U DFPT Γ-point phonons, permittivity and Born charges with their ground state (28 atoms, 96 k-points, further k-points of its own for the field's response, spin-polarised): 41 min on 16 vCPUs (Intel Xeon).", "Together these used 102 vCPU-hours."]}}